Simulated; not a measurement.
{"formula": "CsNiPaSe3", "space_group": "P2_1/m", "property": "orbital make-up of the electronic states", "method": {"name": "r²SCAN+rVV10, with Löwdin's projections of the states", "program": "our DFT code", "known_error": "In our tests on 61 crystals, our DFT code and VASP agreed within 0.05 eV on a centre and 1 point on a share nine times in ten, but another choice of orbitals often changes a share by 10 to 60% of itself, and typically moves a centre by 0.1 eV, or by 0.3 for an early metal's d and 0.7 for a metal's p."}, "notes": ["Our DFT code projects the states on free atoms' orbitals, made orthogonal by Löwdin's method, and our own script averages over energy, so counts and shares are approximate.", "A shell's centre is the mean energy of the middle 80% of its filled states, over all its element's atoms, and its marks are the means around their 10% and 90% points. Its count includes its share of the bonds, so a formally empty shell has one too.", "Energies are from the Fermi level, and states are counted down to −12 eV, or −17 for Cs 5p, Pa 6d and Se 4p. A shell may have gaps between its marks, so its centre is a mean and needn't be a level. Weight in a distant band can pull a mark far out, and the centre too.", "In reality the 5f states of Pa are much changed by spin–orbit coupling and by correlation, which are left out, so their figures are only a rough guide.", "Densities of states are of both spins, and are converged to about 5%, except beside narrow peaks and in dips. Those at the Fermi level are averaged over about 0.1 eV, so beside a steep edge they take in its tail.", "The empty d shell of Cs isn't projected on, though those of Ca, Sr and Ba are. So the other atoms' figures take in part of that weight, and can read up to about a fifth higher than they would beside one of those three.", "The rest of the states lies in shells that aren't named, such as most elements' outer s, or in no orbital, as between the atoms. Most metals' empty p shells aren't projected on, so their neighbours' counts and shares take in part of that weight.", "The d shell of Pa is wide enough to take in part of the neighbours' states, so its weight in the filled states and at the Fermi level can be too high.", "These states are calculated without spin–orbit coupling, which would split Cs 5p and Se 4p.", "The remaining notes are on the crystal's structure and ground state.", "Few compounds of Pa have been made, so a missing competing phase is likelier than usual.", "A partly filled 5f shell has several states in r²SCAN, and a calculation can end in one that is up to 0.1 eV per atom above the lowest, with another gap and another ranking of the magnetic orders.", "r²SCAN puts the filled 5f levels of protactinium too high and the empty ones too low, which can close a gap, and then makes its magnetic order unreliable.", "Without a U, r²SCAN+rVV10 can turn an insulating sulfide or selenide with moments into a metal, as r²SCAN did GaV₄S₈ in our tests, though most such metals had no gap in HSE06 either."], "caution": "The crystal's structure or ground state is in some doubt; see the notes after the results.", "values": {"filled_shells": {"Cs 5p": {"electrons_per_atom": 6.0, "centre_eV": -9.61, "lower_mark_eV": -10.0, "upper_mark_eV": -9.3}, "Ni 3d": {"electrons_per_atom": 8.8, "centre_eV": -1.58, "lower_mark_eV": -3.7, "upper_mark_eV": -0.6}, "Pa 6d": {"electrons_per_atom": 2.9, "centre_eV": null, "lower_mark_eV": null, "upper_mark_eV": -1.2}, "Pa 5f": {"electrons_per_atom": 1.7, "centre_eV": -1.94, "lower_mark_eV": -3.9, "upper_mark_eV": -0.4}, "Se 4p": {"electrons_per_atom": 4.5, "centre_eV": -3.7, "lower_mark_eV": -5.1, "upper_mark_eV": -2.1}}, "states_at_the_fermi_level_per_eV_per_atom": 0.32, "mean_states_per_eV_per_atom_in_ranges_from_the_fermi_level": {"−1.5 to 0 eV": 0.81, "−0.3 to 0 eV": 0.17, "0 to 0.3 eV": 0.55, "0 to 1.5 eV": 1.55}, "shares_at_the_fermi_level_percent": {"Pa 5f": 66, "Ni 3d": 12, "Pa 6d": 11, "Se 4p": 8, "the rest": 3}, "states_at_the_fermi_level_per_eV_per_atom_of_its_element": {"Ni 3d": 0.24, "Pa 6d": 0.21, "Pa 5f": 1.28, "Se 4p": 0.052}}, "structure": {"cell": {"a": 9.622, "b": 4.01, "c": 9.925, "beta": 114.61}, "sites": [["Cs", "2e", 0.2255, 0.25, 0.2619], ["Ni", "2e", 0.0984, 0.25, 0.6194], ["Pa", "2e", 0.6977, 0.25, 0.1702], ["Se", "2e", 0.1152, 0.25, 0.865], ["Se", "2e", 0.5269, 0.25, 0.8491], ["Se", "2e", 0.8227, 0.25, 0.4692]], "relaxed_in": "r²SCAN+rVV10", "starting_structure": "a calculated one from the Alexandria database"}, "ground_state": {"method": "r²SCAN+rVV10", "program": "our DFT code", "energy_above_hull_meV_per_atom": 63, "magnetic_order": "ferrimagnetic", "kind_of_order_is_decided_in_this_method": false}, "notes_on_the_results": {"notes": ["Part of Pa 6d lies far down, among the s bands, which pull its lower mark down to −13.2 eV, and can pull its centre too, which comes out at −4.70 eV, so neither is given as a value.", "Within 1.5 eV of the Fermi level the density of states, per eV and atom and averaged over about 0.1 eV, is highest (2.42) at +0.70 eV. It stays above half of that from +0.28 to +1.28 eV. Within 1.5 eV of the Fermi level it is lowest (0.15) at −0.25 eV.", "The remaining notes are on the crystal's structure and ground state.", "The ground state's moments on protactinium are the spins alone, without the orbital moments that spin–orbit coupling brings. The real moments on protactinium, and their order, may be quite different, or they may vanish.", "DFT often gives a metal weak moments that the real one lacks, so this one's may not be real.", "Spin–orbit coupling takes the ground state's density of states at the Fermi level from 0.32 to 0.45 per eV per atom.", "Spin–orbit coupling takes the ground state's largest spin moment from 0.29 to 0.19 μB."]}, "run_times": {"this_property": ["Our DFT code, r²SCAN+rVV10 single point with density of states, 2 runs (12 atoms, 1,024-point k-mesh for the density of states, spin-polarised): 4.1 min (144 k-points) and 11 min (468 k-points) on 16 vCPUs (Intel Xeon)."]}}